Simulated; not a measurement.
{"material": "amorphous Si₄₄Ge₁₉Te₃₇", "nominal_atomic_percent": {"Ge": 19.0, "Si": 44.0, "Te": 37.0}, "how_its_cells_were_made": "A learned potential (a NEP) cooled 6 melts of about 100 atoms (starting temperature 1200 K) at 0.7 K/ps, under 0.3 GPa, and another, PET-MAD, annealed them. VASP, in r²SCAN+rVV10 without spin, then relaxed each glass's atoms and volume at 0 K. The melts were cooled under a load, which was chosen to bring six trial glasses near their measured densities. So fast a quench leaves more disorder than a real glass has, and the composition may really crystallise or unmix.", "cells": 6, "density": {"method": "The volume that VASP's r²SCAN+rVV10 gave after the learned potential's quench.", "known_error": "It was about 4% under the measured density in 32 chalcogenide glasses and films.", "g_per_cm3": 4.24}, "thermal_conductivity": {"method": "Calculated by the harmonic theory of Allen and Feldman, in r²SCAN+rVV10 without spin, by our plane-wave PAW DFT code. That relaxed each cell's atoms again at its volume, to 0.003 eV/Å, and found its force constants by perturbation theory, at 300 eV and Γ. They were interpolated to 4×4×4 wavevectors, with the long-ranged forces of the Born charges. Those forces are left out in cells 2 and 5, where the filled and empty levels at that k-point, which may be a defect's, lie within 0.5 eV, and the levels there are smeared by 0.05 eV. A mode's diffusivity sums its couplings to the others by the heat flux, and we gave that sum's delta function a Gaussian's standard deviation of 0.51 to 0.54 meV, which is four spacings of the lower half of the modes. The modes have Bose–Einstein statistics, and the structure is frozen at every temperature. Anharmonicity, the long free paths of sound waves, any electrons' heat and a film's interfaces are left out.", "known_error": "It usually reads low, and it failed its check on changes. For about 35 chalcogenide glasses and films at room temperature, it gave a median of about 0.75 of the measured value, and 0.6 to 1.15 for eight in ten. Most bulk selenides read about 0.7, as did Ge₂Sb₂Te₅, the best-measured film, while one laboratory's films and two Te-rich glasses mostly read high. It followed the changes among bulk Ge–Ga–Se glasses, but among like tellurides it did worse than assuming none. Other temperatures are unchecked, and many such glasses soften or crystallise below 600 K.", "numerical_tests": "In tests on about ten chalcogenide cells, another k-point moved the value at 300 K by up to 4%, and the recommended 500 eV by about 1% at most. Leaving out the Born charges' forces lowered it by 2 to 6%. VASP's force constants, with our own sum, gave 7% more in one cell. Twice the atoms moved GeSe₂'s by −1 ± 3%.", "at_300_k_w_per_m_k": 0.167, "its_standard_error_over_the_cells": 0.003, "by_cell_at_300_k_w_per_m_k": {"1": 0.177, "2": 0.166, "3": 0.17, "4": 0.167, "5": 0.155, "6": 0.168}, "thermal_diffusivity_at_300_k_mm2_per_s": 0.129, "by_temperature_w_per_m_k": {"100 K": 0.141, "150 K": 0.154, "200 K": 0.161, "250 K": 0.165, "300 K": 0.167, "400 K": 0.17, "500 K": 0.171, "600 K": 0.172}}, "minimum_thermal_conductivity": {"method": "Cahill and Pohl's formula, for comparison, with the speeds of sound from Voigt's averages of VASP's r²SCAN+rVV10 elastic constants. For those a learned potential proposed how the ions follow a strain.", "known_error": "It reads high. For about 35 chalcogenides, the value at 300 K was a median 1.3 times the measured one, and 1.1 to 2.1 for eight in ten. Such cells' Young's moduli average about 14% under the measured ones, so the speeds are probably a little low.", "longitudinal_and_transverse_speeds_km_per_s": [3.35, 1.93], "at_300_k_w_per_m_k": 0.41, "at_high_temperature_w_per_m_k": 0.43}, "thermodynamics": {"method": "Our harmonic sums over the same r²SCAN+rVV10 modes of our DFT code, at constant volume.", "known_error": "They weren't checked against measurements. They leave out anharmonicity, expansion, the glass transition and the configurational entropy.", "heat_capacity_j_per_g_k": {"100 K": 0.194, "150 K": 0.243, "200 K": 0.274, "250 K": 0.293, "300 K": 0.305, "400 K": 0.319, "500 K": 0.326, "600 K": 0.33}, "vibrational_entropy_at_300_k_j_per_k_and_mole_of_atoms": 34.5, "zero_point_energy_mev_per_atom": 37.8}, "vibrations": {"method": "Our sums over the same harmonic r²SCAN+rVV10 modes and Allen–Feldman diffusivities of our DFT code, with the cells pooled. A participation ratio is 1 where all atoms share a mode's energy equally.", "known_error": "They weren't checked against measurements. In four cells of various glasses, VASP's wavenumbers agreed within about 5 cm⁻¹ (root mean square). So small a cell describes the lowest band poorly, and overstates a localised mode's participation ratio.", "columns": ["per cent of the modes", "their mean diffusivity in mm²/s", "per cent of the conductivity at 300 K", "their mean participation ratio at Γ", "per cent of the infrared intensity at Γ, by the Born charges of cells 1, 3, 4 and 6"], "by_wavenumber_per_cm": {"0 to 50": [10.8, 0.33, 30.6, 0.21, 3.4], "50 to 100": [24.1, 0.197, 40.4, 0.31, 9.4], "100 to 150": [12.6, 0.108, 11.4, 0.28, 10.2], "150 to 200": [10.4, 0.078, 6.6, 0.21, 13.0], "200 to 250": [6.9, 0.06, 3.3, 0.18, 10.6], "250 to 300": [5.9, 0.048, 2.1, 0.17, 9.7], "300 to 350": [8.1, 0.04, 2.2, 0.12, 19.8], "350 to 400": [8.5, 0.033, 1.9, 0.11, 13.4], "400 to 450": [5.6, 0.025, 0.9, 0.11, 4.9], "450 to 500": [5.6, 0.021, 0.7, 0.1, 4.4], "500 to 550": [1.7, 0.003, 0.0, 0.05, 1.3]}}, "dielectric_response": {"method": "Perturbation theory in r²SCAN+rVV10 by our DFT code, on one shifted k-point, with the ions' part from the harmonic modes at Γ. One soft mode can dominate that part in a cell, so these are medians over cells 1, 3, 4 and 6.", "known_error": "These weren't checked against measurements, and defect levels in a quenched cell's gap can inflate them. In 99 chalcogenide cells the electronic constant was a median 6% above that of a method in VASP, and the static one 9%. In cells 1, 3, 4 and 6, the program warned that the k-points may be too few for this response.", "electronic_dielectric_constant": 13.3, "static_dielectric_constant": 18.0, "mean_born_charges_e": {"Ge": 0.94, "Si": 0.67, "Te": -1.31}}, "run_times": ["r²SCAN+rVV10 relaxation, perturbation theory with a field and Allen–Feldman sums in our DFT code, 4 runs (100 atoms): 668 to 826 s each on 16 vCPUs (AMD EPYC).", "r²SCAN+rVV10 relaxation, perturbation theory and Allen–Feldman sums in our DFT code, 2 runs (100 atoms): 602 to 760 s each on 16 vCPUs (AMD EPYC)."]}